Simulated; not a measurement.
{"formula": "SnTe", "space_group": "Fm-3m", "property": "dilute substitutional solute", "of": {"solute": "Al"}, "method": {"name": "r²SCAN+rVV10 supercell, relaxed in a fixed cell and corrected for its strain", "program": "dft", "known_error": "In pure non-magnetic metals, plain r²SCAN missed 22 measured heats of solution by 0.13 eV on average and up to 0.5, 32 changes of volume by 0.6 Å³ and up to 3.8, with transition metals' the worst, and 18 bindings with a vacancy by 0.07 eV and up to 0.2, and all three heats at saturation were 0.3 to 0.7 eV too high; no compound was checked."}, "notes": ["One atom of Al took the place of one of Sn or Te in a supercell of 64 atoms that repeats every 12.7 Å, and the atoms were relaxed in the fixed cell. Each of two unlike sites was calculated.", "The values leave out spin–orbit coupling.", "The remaining notes are on the crystal's structure and ground state.", "The ground state's two gaps alone don't show whether spin–orbit coupling has inverted the bands."], "caution": "Some of these results are doubtful; see the notes after them.", "values": {"replaces": "Sn", "heat_of_solution_from_its_element_eV": 0.01, "chemical_potential_of_the_replaced_atom_for_that_heat_from_its_element_eV": -0.49, "heat_of_solution_at_saturation_eV": 1.0, "change_of_volume_Å3_per_solute_atom": -15.5, "strongest_binding_with_a_neighbouring_vacancy_that_is_not_rare_at_that_chemical_potential_eV": null}, "structure": {"cell": {"a": 6.328}, "sites": [["Sn", "4a", 0, 0, 0], ["Te", "4b", 0.5, 0.5, 0.5]], "relaxed_in": "r²SCAN+rVV10", "starting_structure": "a measured one from the Crystallography Open Database"}, "ground_state": {"method": "r²SCAN+rVV10", "program": "dft", "energy_above_hull_meV_per_atom": 0, "magnetic_order": "none"}, "notes_on_the_results": {"notes": ["With a lone vacancy of Sn, a check fails. It seems to shift the Fermi level of so small a supercell, which can make its energy far too high. So any figure below for the binding energy is only as calculated, and doesn't count as a value.", "Its heat of solution on Sn is 0.01 eV, counted from fcc Al (space group Fm-3m). That is for the growth of the host that favours the solute most, with a chemical potential, counted from the element at 0 K, of −0.49 eV for Sn, in equilibrium with solid Sn₄Te₅ (structure by analogy). The heat would be 1.60 eV on Te, in the growth that favours each. So those differences needn't be site preferences. The Al prefers the site of Sn to that of Te by 2.09 eV where the host is grown poorest in Sn, and the site of Sn to that of Te by 1.10 eV where it is poorest in Te. At saturation the heat on Sn is 1.00 eV, with chemical potentials, counted from the elements at 0 K, of −0.50 eV for Al and 0.00 eV for Sn, in equilibrium with elemental Sn and solid Al₆SnTe₁₀ from the Materials Project. The higher the heat at saturation, the less dissolves.", "With the Al on Sn, relaxing moves the nearest atoms: 6 Te by 0.07 Å inwards. The Al stays on the site, and as nearest neighbours has 6 Te at 3.09 Å. By the cell's stress and the host's bulk modulus, each atom of Al would shrink the crystal by 15.5 Å³, or 49% of a mean atom's volume. For the fixed cell's strain, 0.01 eV has been taken off its energy there. This state has no moments, and no run started with one on the solute.", "On Te the Al would change the volume by −27.0 Å³, and has 6 Sn at 3.02 Å.", "Its binding energy with a vacancy of Sn at 4.47 Å is 0.25 eV, so they attract. There the Al, which is on Sn, moves 0.13 Å away from the empty site. With other neighbours it is −0.08 eV for Te at 3.16 Å. Each is counted from the solute and the vacancy in cells of their own, with every cell corrected for its strain. A lone vacancy takes 0.13 eV on Sn and 2.00 eV on Te, in the growth for which the heat of solution is given. A kind that takes over 0.3 eV more than the cheapest is rare, and its binding doesn't count. Each cell is also set against the host as that relaxes once the cell's defects are undone. Against the undistorted host, the binding of 0.25 eV would be 0.29 eV.", "A vacancy of Sn at 4.47 Å gains 0.25 eV beside the Al, and alone takes only 0.13 eV in the growth for which the heat of solution is given. So by these energies, which have failed a check, the Al would make its own vacancy, and dissolve more cheaply than the heat of solution says, which is for the lone atom.", "No site between the atoms was calculated. Each cell was relaxed again after the Al, or a lone vacancy's neighbour, had been pushed 0.3 Å off its place, so that no symmetry could hold it. That lowered the cell's energy by 0.21 eV for the pair with a vacancy of Te at 3.16 Å and 0.32 eV for the lone vacancy of Te, and the results above are for those forms. A lower form may still have been missed. Zero-point motion and the entropy of vibrations are left out.", "Only the neutral solute was calculated. The host's bands only touch or overlap slightly, so the real crystal may have a gap, and a charged solute may then cost less.", "The remaining notes are on the crystal's structure and ground state.", "The ground state's bands, in r²SCAN+rVV10, touch or overlap only slightly, and that functional can close a real gap."]}, "run_times": {"this_property": ["Choice of a supercell: 4 s on 16 vCPUs (AMD EPYC).", "r²SCAN+rVV10 single point (2 atoms, 864 k-points): 3 s on 4 vCPUs (Intel Xeon 6975P-C).", "r²SCAN+rVV10 single point, 2 runs (2 atoms, 864 k-points): 5 to 7 s each on 4 vCPUs (AMD EPYC).", "r²SCAN+rVV10 single point, 23 runs: from 27 s (63 atoms, 3×3×3 k-mesh) to 2.1 min (64 atoms, 3×3×3 k-mesh) on 16 vCPUs (AMD EPYC), summing to 25 min.", "r²SCAN+rVV10 relaxation in a fixed cell, 21 runs (2×2×2 k-mesh): from 15 s (64 atoms, 4 steps) to 3.2 min (63 atoms, 11 steps) on 16 vCPUs (AMD EPYC), summing to 23 min.", "Together these used 13 vCPU-hours.", "Its runs, timed or not, include those on the perfect crystal, but not any shared ones behind its elements' energies and its competing phases."]}}